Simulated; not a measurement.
{"step": "Co(iPr-amd)2* → Co(iPr-amd)* + iPr-amd*", "covered_by": "N(CH3)2*, 3 in the cell, or 1.9 a nm²", "abbreviations": {"iPr-amd": "N,N'-diisopropylacetamidinate, C8H17N2"}, "face": "CoSi(100)", "about": "Part of a network of reactions for the thermal atomic layer deposition of CoSi on itself. The slab was cut from the crystal at rev-vdW-DF2's lattice (a = 4.419 Å), and is 7.5 Å thick, with its lowest 50% of atoms held and Co and Si outermost. In rev-vdW-DF2 it had the lowest surface energy, by only 1 to 3%, of 29 endings of 6 low-index faces that aren't polar, each in its smallest cell, at chemical potentials midway between those of the film's equilibria with its two neighbouring solids. In rev-vdW-DF2's tests of this slab with Cl, CO and an adatom, a finer k-mesh than the energies' moved an energy of adsorption by up to 0.008 eV (0.5%), a wider cell (where the site was the same) by 0.005 eV (0.3%), and more held layers by 0.01 eV (0.7%), where the percentages are of those energies' mean size. The clean slab has no moment in rev-vdW-DF2, but r²SCAN+rVV10 has a magnetic state that is 20 meV an atom lower, which isn't used.", "method": "Plane-wave PAW DFT in our DFT code. rev-vdW-DF2 made the structures and vibrations, from starts that learned potentials proposed, and r²SCAN+rVV10, optB88-vdW and RPBE are single points on those structures. optB88-vdW is close kin to rev-vdW-DF2, so their agreement shows little. RPBE has no dispersion, so it binds large fragments too weakly, to the slab and to each other. A star marks what is adsorbed. Energies are electronic, with no zero-point energy unless they say so. PET-MAD ran with D3 dispersion. The slab is Co64Si64, with its lowest 64 atoms held, in a cell of 1.56 nm² by 27.5 Å, with a dipole correction. Its k-mesh is 2×2 shifted for structures and 2×2 shifted for energies, which are extrapolated from a Gaussian smearing of 0.2 eV. Each energy had a search for lower electronic states. rev-vdW-DF2's also tested for a magnet, and the other methods have spin only where it found one. In a bond or a structure the slab's atoms are marked (s) and the layer's (l), and z is from the slab's highest atom under the layer alone. Atoms count as bonded within 1.22 times the sum of their covalent radii plus 0.1 Å, and hollows of different stacking aren't told apart. Wavenumbers are with the slab held still, so by the reduced mass the stretch of a bond to one of its atoms is too low, by up to about half where that atom is much the lighter. The layer is held still too, so the stretch of a heavy atom's bond to one of its light atoms can be several times too low. The layer's copies are spectators, and whatever the equation names is added to them. Every structure has that same count, which stay whole on the slab but are arranged anew, and its energy is taken against the layer alone, as its own search arranged it, which needn't be the lowest way. What is added can squeeze the spectators into the rest of a small cell, which can cost more than on a wide face at this coverage. Only a metal atom that is added, bare or in a complex, may bond to spectators, and not if one of its ligands is their like. Any other bond to one counts as another species, and so as another step. Whether such a layer would form, or last at a process's temperature, isn't tested here. Each reactant and product is at its lowest found, in a cell of its own with the whole layer. But Co(iPr-amd)2* was sought by landing the free molecule, so a lower form may lie behind a barrier. A path may pass through such a form, and the values still count from the given one.", "the_layer_alone_in_rev-vdW-DF2": {"copies_by_their_bonds": {"N to 1 Co and 1 Si": 3}}, "search": "The learned potential PET-MAD began 32 scans, tried tops in 48 further arrangements of the spectators, and refined the lowest. Another search began from a low pose of Co(iPr-amd)2* that DFT had relaxed. DFT tried only the lowest few paths, and a lower one may exist. Moves between sites, of the spectators too, are taken to be faster than the step.", "known_errors": ["Against 15 barriers of small molecules on Ru, Rh, Ir and NiAl, derived from measurements (three are those of functionals that match molecular beams, one of them RPBE), the mean absolute error was 0.41 eV (46% of the mean size) in rev-vdW-DF2, 0.50 (55%) in r²SCAN+rVV10, 0.35 (39%) in optB88-vdW and 0.16 (18%) in RPBE. On average rev-vdW-DF2 put the 7 from the gas 0.56 eV (77%) too low, the 5 splittings on the surface 0.29 eV (31%) too low and the 3 recombinations 0.28 eV (22%) too high. In rev-vdW-DF2, 29 differences between them of over 0.2 eV (0.87 on average) were 58% off, and 86% had the right sign. So rev-vdW-DF2 missed our pass mark (0.2 eV and 25%, with differences under 50% off and 85% right in sign). RPBE met it. Trends between faces are barely tested. No measured case had a halogen, a precursor or a large ligand, or was on Mo or a silicide.", "In all 26 whole reactions that were checked against tabulated enthalpies (of metal halides, carbonyls and RuO₄), all four methods put the way from the gaseous precursor to the film too far uphill, by a mean 1.6 to 1.9 eV a molecule (47% to 57% of the mean size). Their spread doesn't show this error, and how it's shared among the steps is unknown.", "That check is of clean faces. Among spectators only two values were checked, water's binding among O on Ru and CO's barrier to burning among O on Rh (with 0.44 of a layer, against the measured 0.5), and the mean absolute error was 0.18 eV (20% of the mean size) in rev-vdW-DF2, 0.33 (37%) in r²SCAN+rVV10, 0.18 (21%) in optB88-vdW and 0.27 (30%) in RPBE. These are too few for a pass.", "A lower arrangement may exist. A fragment that is no step's reactant has seldom had such a start.", "Of 161 random states and tops on covered faces, a search twice as long from another seed found one lower by over 0.1 eV for 29 (18%), by 1.12 eV at most, and only a higher one for 25. It found one for 1 of the 2 that had none.", "In 14 random cases with no spin in the narrower cells, VASP's r²SCAN+rVV10 gave the saddles' heights over their two ends within 0.008 eV of this program's on average (1.0% of their mean size), and 0.04 eV at worst."], "outcome": "The top is a saddle that was converged on DFT's forces, with a negative curvature along its mode. DFT relaxations from its two sides gave the structures before and after it. Those could stop at 0.05 eV/Å, so either may be a shelf and no true minimum.", "top_above_the_reactants_eV": {"covered": {"rev-vdW-DF2": 1.0, "r²SCAN+rVV10": 1.1, "optB88-vdW": 0.94, "RPBE": 0.34, "range": "0.76 eV, 90% of their mean size (0.16 eV without RPBE)"}, "clean": {"rev-vdW-DF2": 0.0, "r²SCAN+rVV10": 0.0, "optB88-vdW": 0.0, "RPBE": 0.0}}, "top_above_the_free_molecule_eV": {"covered": {"rev-vdW-DF2": -1.96, "r²SCAN+rVV10": -1.58, "optB88-vdW": -2.25, "RPBE": 2.67, "range": "4.92 eV, 233% of their mean size (0.67 eV without RPBE)", "signs": "differ, but only by RPBE's"}, "clean": {"rev-vdW-DF2": -4.35, "r²SCAN+rVV10": -3.99, "optB88-vdW": -4.43, "RPBE": -0.25}}, "rise_of_the_top_from_the_clean_face_eV": {"rev-vdW-DF2": 2.4, "r²SCAN+rVV10": 2.4, "optB88-vdW": 2.18, "RPBE": 2.92, "range": "0.74 eV, 30% of their mean size (0.22 eV without RPBE)", "signs": "agree"}, "entrance": "PET-MAD pressed the molecule through the layer onto the slab and lifted it off in several ways, and DFT relaxed only the highest point of the lowest one or two, with the height of its centre held and springs that keep its bonds from stretching far, which can raise it. A point whose layer then moved by over 0.8 Å is passed over, so the easiest way in may be lower. It lay 3.4 Å from the slab, and at -0.48 eV against the free molecule in rev-vdW-DF2. So no clear barrier over the gas was seen, but the potential may hide one further in. The layer moved by up to 0.5 Å in that relaxation, so a point further in may lie higher.", "rates": {"about": "By transition-state theory, at kT/h over the highest in free energy of the top and the two sides, with no tunnelling, diffusion or count of equivalent paths. Where two fragments meet, a constant is per site, and is to be multiplied by both coverages. The adsorbate's atoms vibrate harmonically on a rigid slab, with imaginary modes and those under 50 cm⁻¹ raised to that, which understates the entropy of what is loosely bound. They leave out the layer's own vibrations and the entropy of its arrangements. The products apart have no energy here, so no rise to them is counted.", "°C": [200, 300, 400], "forward": {"rev-vdW-DF2_zero_point_change_to_the_top_eV": -0.12, "rev-vdW-DF2_prefactor_over_the_top_at_300_°C_per_s": "2.7e+14", "log10_rate_constant_per_s": {"rev-vdW-DF2": [4.9, 6.6, 7.9], "r²SCAN+rVV10": [3.8, 5.8, 7.2], "optB88-vdW": [5.5, 7.2, 8.3], "RPBE": [11.9, 12.5, 12.9], "range": [8.1, 6.7, 5.7], "range_without_RPBE": [1.7, 1.4, 1.1]}}, "from_the_gas": {"about": "Of an ideal gas that is trapped at every collision, and then either leaves or takes this step, on 15 sites a nm². It assumes a free way to where the path begins, which may be a ready hole in the layer, so the real chance may be orders of magnitude lower.", "collisions_per_site_and_s_at_10_Pa": [4400.0, 4000.0, 3700.0], "log10_chance_per_collision_if_the_way_in_is_free": {"rev-vdW-DF2": [0.0, 0.0, 0.0], "r²SCAN+rVV10": [0.0, 0.0, -0.1], "optB88-vdW": [0.0, 0.0, 0.0], "RPBE": [-40.0, -34.9, -31.3], "range": [40.0, 34.9, 31.3], "range_without_RPBE": [0.0, 0.0, 0.1]}}}, "in_rev-vdW-DF2": {"apart": {"Co(iPr-amd)2*": "Co to 3 Co and 2 Si; N to 1 Si; N to 1 Co (×2)"}, "along_the_path": {"before": {"eV_against_the_top_on_the_structures_mesh": -0.18, "parting_Co1–N18_Å": 2.24, "bonded": "Co to 3 Co and 2 Si; N to 1 Si; N to 1 Co; H to 1 Co"}, "top": {"eV_against_the_top_on_the_structures_mesh": 0.0, "parting_Co1–N18_Å": 2.95, "bonded": "Co to 1 Co and 2 Si; N to 1 Si; N to 1 Co"}, "after": {"eV_against_the_top_on_the_structures_mesh": -0.05, "parting_Co1–N18_Å": 3.15, "bonded": "Co to 1 Co and 2 Si; N to 1 Si; N to 1 Co"}}, "at_the_top": {"bonds_to_the_slab_Å": {"Co1–Si(s)": [2.19, 2.36], "Co1–Co(s)": [2.45], "N7–Si(s)": [1.88], "N18–Co(s)": [1.99]}, "own_bonds_Å": {"C2–C6": 1.51, "C6–N7": 1.35, "N7–C8": 1.49, "C8–C10": 1.52, "C8–C14": 1.55, "C6–N18": 1.34, "N18–C19": 1.5, "C19–C21": 1.52, "C19–C25": 1.53, "C29–C33": 1.52, "C33–N34": 1.32, "N34–C35": 1.47, "C35–C37": 1.55, "C35–C41": 1.54, "Co1–N45": 1.93, "C33–N45": 1.35, "N45–C46": 1.46, "C46–C48": 1.53, "C46–C52": 1.53}, "bader_charge_e": -1.08, "bader_charges_e": {"Co1": 0.17, "C2": 0.02, "C6": 0.98, "N7": -1.36, "C8": 0.32, "C10": 0.02, "C14": 0.02, "N18": -1.06, "C19": 0.33, "C21": -0.0, "C25": 0.02, "C29": 0.01, "C33": 1.02, "N34": -1.13, "C35": 0.37, "C37": 0.02, "C41": 0.02, "N45": -1.11, "C46": 0.35, "C48": 0.01, "C52": 0.01}, "work_function_eV": {"the_layer_alone": 3.86, "with_it": 3.19}, "moment_of_the_cell_μB": 1.02, "wavenumbers_cm-1": "16i 59 68 70 82 92 97 108 115 119 125 132 133 141 153 161 162 175 179 183 192 197 202 211 219 224 233 243 256 267 269 276 282 307 308 314 346 356 374 378 398 417 419 429 437 452 463 475 511 535 564 588 592 668 692 766 788 792 824 853 877 880 899 908 910 910 918 920 922 938 945 977 1000 1003 1013 1023 1039 1079 1086 1099 1104 1105 1120 1123 1126 1139 1144 1172 1174 1205 1272 1291 1294 1315 1318 1329 1332 1334 1337 1340 1343 1344 1354 1358 1359 1362 1365 1372 1389 1402 1405 1408 1415 1418 1422 1424 1430 1433 1434 1436 1440 1443 1445 1450 1452 1454 1461 1466 1470 1498 1520 2580 2767 2861 2919 2922 2934 2937 2937 2939 2946 2951 2960 2963 2967 2974 2988 2991 2997 3001 3003 3008 3009 3010 3014 3022 3025 3029 3031 3034 3049 3060 3073 3097 3127", "to_the_nearest_spectators_Å": ["H12–H(l) 1.91", "H54–H(l) 2.06", "N7–H(l) 2.32"], "structure_Å": "Co1 0.00 0.00 1.38; C2 -1.72 -2.59 4.17; H3 -1.24 -1.65 4.44; H4 -2.64 -2.70 4.76; H5 -1.04 -3.39 4.44; C6 -1.99 -2.57 2.68; N7 -1.69 -3.66 1.95; C8 -1.19 -4.93 2.54; H9 -1.43 -5.68 1.76; C10 0.32 -4.91 2.68; H11 0.66 -4.16 3.41; H12 0.78 -4.62 1.70; H13 0.73 -5.89 2.95; C14 -1.84 -5.46 3.85; H15 -2.11 -6.52 3.71; H16 -2.75 -4.92 4.13; H17 -1.15 -5.41 4.70; N18 -2.46 -1.46 2.09; C19 -3.02 -0.46 3.06; H20 -2.36 -0.45 3.94; C21 -3.05 0.98 2.58; H22 -2.09 1.28 2.13; H23 -3.85 1.17 1.85; H24 -3.22 1.63 3.46; C25 -4.42 -0.89 3.50; H26 -5.10 -0.80 2.64; H27 -4.46 -1.93 3.85; H28 -4.79 -0.23 4.30; C29 0.73 1.47 5.14; H30 0.46 2.53 5.05; H31 1.75 1.41 5.53; H32 0.06 1.02 5.88; C33 0.58 0.74 3.82; N34 0.64 -0.57 3.68; C35 1.32 -1.41 4.67; H36 1.22 -2.43 4.28; C37 0.80 -1.47 6.13; H38 -0.30 -1.48 6.19; H39 1.16 -2.40 6.59; H40 1.17 -0.64 6.74; C41 2.83 -1.10 4.70; H42 3.18 -0.92 3.68; H43 3.40 -1.93 5.14; H44 3.04 -0.19 5.29; N45 0.29 1.40 2.68; C46 0.53 2.83 2.51; H47 0.51 3.00 1.40; C48 -0.59 3.75 3.01; H49 -1.58 3.39 2.68; H50 -0.44 4.75 2.56; H51 -0.60 3.86 4.10; C52 1.92 3.31 2.92; H53 2.05 3.41 4.01; H54 2.68 2.62 2.53; H55 2.12 4.30 2.47; Si(s) -1.10 0.27 -0.69; Si(s) 1.64 -0.34 -0.02; Co(s) 0.47 1.88 -0.11; Si(s) -1.57 -3.47 0.09; Co(s) -2.61 -1.34 0.11; H(l) 2.63 -4.12 1.64; H(l) 4.37 1.60 3.10; H(l) -3.61 -4.95 1.87"}}, "notes": ["Each method takes the free molecule at its own lowest spin, with 1 unpaired electron in rev-vdW-DF2, but 3 in r²SCAN+rVV10 and 3 in RPBE. On the surface they all began from rev-vdW-DF2's spin, so one that favours another may bind it too weakly, by up to several tenths of an eV.", "The clean face's top is no saddle.", "In RPBE the reactant lies above the free molecule at this structure, so barriers and rates from that state mean little there."], "doubts": ["Some of these results are doubtful; see the notes after them."], "notes_on_the_results": {"doubts": ["Co(iPr-amd)2* has a moment, but r²SCAN+rVV10 would make the whole slab a magnet. So that method ran without spin, and its energy includes rev-vdW-DF2's change with spin, of -0.04 eV.", "Co(iPr-amd)2* on the clean face has a moment, but r²SCAN+rVV10 would make the whole slab a magnet. So that method ran without spin, and its energy includes rev-vdW-DF2's change with spin, of -0.08 eV.", "The top has a moment, but r²SCAN+rVV10 would make the whole slab a magnet. So that method ran without spin, and its energy includes rev-vdW-DF2's change with spin, of -0.03 eV.", "The clean face's top has a moment, but r²SCAN+rVV10 would make the whole slab a magnet. So that method ran without spin, and its energy includes rev-vdW-DF2's change with spin, of -0.08 eV."]}, "run_times": ["a search for a fragment's layers with the learned potential PET-MAD (218 atoms): 4,322 s on 16 vCPUs (AMD EPYC).", "anneals by molecular dynamics, and relaxations with a learned potential, and not DFT (155 atoms): 152 s on one shared H100.", "relaxations with a learned potential, and not DFT (155 atoms): 2 s on one shared H100.", "rev-vdW-DF2 relaxation of a slab in our DFT code, 4 runs (155 atoms): 163 to 366 s each on 16 vCPUs (AMD EPYC, Intel Xeon).", "rev-vdW-DF2 single point on a slab in our DFT code, with a search for lower electronic states, 5 runs (155 to 210 atoms): 54 to 2,830 s each on 16 vCPUs (AMD EPYC).", "a search for a fragment's poses with the learned potential PET-MAD (183 atoms): 3,096 s on 16 vCPUs (AMD EPYC).", "a search for a step's saddles with the learned potential PET-MAD, 3 runs (183 to 210 atoms): 4,993 to 9,040 s each on 16 vCPUs (AMD EPYC, Intel Xeon).", "a search for a fragment's poses among spectators with the learned potential PET-MAD (210 atoms): 3,593 s on 16 vCPUs (AMD EPYC).", "rev-vdW-DF2 search for a saddle and its ends in our DFT code, with the learned potential PET-MAD choosing the steps, 2 runs (210 atoms): 4,526 to 39,018 s each on 16 vCPUs (Intel Xeon, Intel Xeon 6975P-C).", "r²SCAN+rVV10 single point on a slab in our DFT code, with a search for lower electronic states, 2 runs (155 to 210 atoms): 337 to 503 s each on 16 vCPUs (AMD EPYC, Intel Xeon).", "optB88-vdW single point on a slab in our DFT code, with a search for lower electronic states, 2 runs (155 to 210 atoms): 67 to 912 s each on 16 vCPUs (AMD EPYC).", "RPBE single point on a slab in our DFT code, with a search for lower electronic states, 2 runs (155 to 210 atoms): 42 to 874 s each on 16 vCPUs (AMD EPYC).", "rev-vdW-DF2 relaxation of a held top in our DFT code, with the learned potential PET-MAD choosing the steps (210 atoms): 511 s on 16 vCPUs (Intel Xeon).", "rev-vdW-DF2 force constants of an adsorbate by finite differences in our DFT code, 10 runs (210 atoms): 1,951 to 3,504 s each on 16 vCPUs (AMD EPYC)."]}